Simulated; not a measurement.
{"title": "Diffusion of Bi through TiAl₃, by Al vacancies", "series": ["Bi in intermetallic compounds, on a host atom's site", "Guests in TiAl₃, on the Al site"], "method": "Plane-wave PAW DFT in our DFT code, in a neutral periodic cell of the ideal crystal, of fixed size, at 0 K, with no zero-point energy or spin–orbit coupling. The learned potential PET-MAD-S 1.6 proposed starting structures, and gives none of the values. r²SCAN relaxed them with quicker settings: a 2×2×2 k-mesh, a smearing of 0.2 eV, coarser grids, larger cores for a host's late metals, and plane waves that fade out around 390 eV. r²SCAN's energies are single points at those structures, on a 6×6×5 mesh (interpolated from a coarser one) with that cutoff at 390 eV and a search for lower electronic and magnetic states, and are extrapolated from a smearing of 0.1 eV to none. PBEsol, RPBE and optB86b-vdW gave single points on the coarse mesh, with spin only where r²SCAN has moments and with those structures stretched to each one's own lattice, and take r²SCAN's correction for the mesh.", "search": "The potential found 17 forms and tried 60 paths between them. r²SCAN then made 16 relaxations, screened the saddles that could matter by single points, and made 7 climbing-image elastic bands, from bent starts. No saddle's vibrations were calculated. The search allows one vacancy, within 5.2 Å of the guest, and at most one host atom on a wrong site, so it leaves out clusters of vacancies. This is diffusion through the perfect lattice, while in a real film grain boundaries are often much faster.", "definitions": "The migration barrier is the highest saddle of the lowest path found on which the guest can travel without end, over the defect's lowest form. The pair has to travel as a whole, so the vacancy must also get round the guest, or leave it and come back. A binding energy is positive where the two attract. The activation energies are the highest saddle over the lone guest on its site, with and without the cost of making the vacancy, and hold at low temperature while few guests are paired. But where a vacancy costs less than the binding energy, most guests on these sites are paired in equilibrium, so the one with equilibrium vacancies counts from the pair, and equals the migration barrier. Clusters aren't allowed for. A guest that prefers another sort of site has to pay that difference too. A removed host atom goes to a reservoir at either of two limits. Each is where the host meets that pure element (hexagonal close-packed Ti; face-centred cubic Al) or, if that comes first, where the other element's vacancies cost nothing. Each method has its own limits, which are named as in r²SCAN. These are outer bounds, which ignore antisites, the host's other compounds and any that the guest would form. A relaxation volume is by how much the defect would swell the crystal at a fixed shape (which the bulk modulus also assumes), and directions are on the conventional cell's three axes.", "known_errors": "Against measurements, the main method's activation energies with equilibrium vacancies, taken at a pure element's chemical potential or midway between the two and not at these records' narrower limits, were 51% off on average (2.25 eV, and at worst 101% too high, for Mo in MoSi₂) for 10 cases in TiC, ZrC, NbC, NiAl, MoSi₂, TiSi₂, CoSi₂ and TiN, and 9 were too high. That misses our mark for the values. The other functionals erred alike. The cell's size and the search's limits explain a part. The rest, which wasn't tested, is probably that real samples are off stoichiometry, and diffuse by clusters of defects or along boundaries. So diffusion in a real film may be many decades faster. The barrier wasn't checked apart from the other terms. In tests, a final mesh 1.6 times as dense moved 9 barriers by 0.01 eV on average (0.4% of their size, and 0.03 eV at most), and 21 vacancies' formation energies by 0.03 eV on average (1.4% of their size, and 0.13 eV at most). Cells of twice the size moved 14 barriers by 0.09 eV on average (3.0% of their size, and 0.39 eV at most), and 12 vacancies' formation energies by 0.07 eV on average (2.3% of their size, and 0.29 eV at most). VASP in our DFT code's place moved 7 barriers by 0.01 eV on average (0.3% of their size, and 0.02 eV at most), and 4 vacancies' formation energies by 0.01 eV on average (0.3% of their size, and 0.02 eV at most). The search can miss a lower path or form. Of 53 routes that a test searched again, twice as hard and with other potentials, 4 ended with a saddle or a resting form over 0.1 eV lower, and 2 with one that much higher, by up to 23% of the barrier. Binding energies are less sure in proportion. The denser mesh moved 7 of them by 0.03 eV on average (9% of their size, and 0.06 eV at most), and the larger cells moved 10 by 0.04 eV (10%, and 0.14 eV at most).", "doubts": ["Some of these results are doubtful; see the notes after them."], "host": {"name": "TiAl₃", "structure": "TiAl₃ type", "space_group": "I4/mmm (139)", "r²SCAN lattice constants, Å": [3.825, 3.825, 8.56], "r²SCAN bulk modulus, GPa": 115, "supercell": "108 sites, at least 11.48 Å from their images", "formation energy, eV per atom": {"r²SCAN": -0.44, "PBEsol": -0.4, "RPBE": -0.39, "optB86b-vdW": -0.4}, "r²SCAN mean Bader charges, e": {"Ti": 0.9, "Al": -0.3}, "r²SCAN chemical potentials, in eV from the pure elements'": {"Ti-rich": {"Ti": 0.0, "Al": -0.58}, "Al-rich": {"Ti": -1.74, "Al": 0.0}}}, "values": {"migration barrier, eV": {"r²SCAN": 1.13, "PBEsol": 0.91, "RPBE": 0.95, "optB86b-vdW": 0.88}, "vacancy's formation energy, eV": {"against pure Al": {"r²SCAN": 2.55, "PBEsol": 2.56, "RPBE": 2.28, "optB86b-vdW": 2.44}, "Ti-rich": {"r²SCAN": 1.97, "PBEsol": 2.02, "RPBE": 1.76, "optB86b-vdW": 1.9}, "Al-rich": {"r²SCAN": 2.55, "PBEsol": 2.56, "RPBE": 2.28, "optB86b-vdW": 2.44}}, "activation energy with equilibrium vacancies, eV": {"Ti-rich": {"r²SCAN": 2.58, "PBEsol": 2.45, "RPBE": 2.24, "optB86b-vdW": 2.31}, "Al-rich": {"r²SCAN": 3.16, "PBEsol": 2.99, "RPBE": 2.76, "optB86b-vdW": 2.85}}, "binding energy of the lowest pair, eV": {"r²SCAN": 0.52, "PBEsol": 0.48, "RPBE": 0.47, "optB86b-vdW": 0.47}, "activation energy at a fixed concentration of vacancies, eV": {"r²SCAN": 0.61, "PBEsol": 0.43, "RPBE": 0.48, "optB86b-vdW": 0.41}, "the path's highest hop that moves the guest": {"in which": "the guest moves 2.21 Å", "its top over the lowest pair, eV": {"r²SCAN": 0.65, "PBEsol": 0.49, "RPBE": 0.49, "optB86b-vdW": 0.47}}, "directions": "That barrier is for travel within the (0 0 1) plane or any equivalent. A vacancy that goes further than 5.2 Å from the guest wasn't tried, and might open more directions at that barrier.", "migration barrier in all three dimensions (an upper bound), eV": {"r²SCAN": 1.85, "PBEsol": 1.68, "RPBE": 1.62, "optB86b-vdW": 1.61}, "agreement": "r²SCAN, PBEsol, RPBE and optB86b-vdW put the migration barrier from 0.88 to 1.13 eV, a spread of 22% of r²SCAN's value."}, "rates": {"about": "Each is log₁₀ of a rate in s⁻¹, as ν exp(−E/kT) with that functional's energy. ν is 5.1 THz, the frequency in a sine-shaped well of the limiting hop's r²SCAN height, length and mass. That leaves out the entropy and the number of equivalent hops, which can add two or more decades, and an error of 0.1 eV is 0.75 decades at 400 °C.", "one pair's passages over the highest saddle": {"100 °C": {"r²SCAN": -2.6, "PBEsol": 0.4, "RPBE": -0.2, "optB86b-vdW": 0.9}, "400 °C": {"r²SCAN": 4.2, "PBEsol": 5.9, "RPBE": 5.6, "optB86b-vdW": 6.1}, "800 °C": {"r²SCAN": 7.4, "PBEsol": 8.4, "RPBE": 8.2, "optB86b-vdW": 8.6}}}, "the lowest form, in r²SCAN": {"form": "The guest is on a site of Al, 0.14 Å from its centre. Empty site: Al (2.7 Å from the guest).", "guest's nearest atoms' distances, Å": {"Al": [2.8, 2.8, 2.88, 2.88, 3.02, 3.08, 3.08], "Ti": [2.86, 2.86, 2.9, 2.99]}, "guest's moment, μB": 0.0, "relaxation volume, Å³": 8.2, "atoms around the guest (x y z from it, Å)": "Al 2.03 1.93 -0.09; Al -2.03 1.93 -0.10; Ti -1.97 -0.13 2.07; Ti 1.97 -0.13 2.07; Al 1.99 -2.08 -0.09; Al -1.99 -2.08 -0.09; Ti 0.00 1.83 -2.25; Ti 0.00 -1.99 -2.23; Al 0.00 -2.05 2.22; Al 1.97 -0.09 -2.37; Al -1.97 -0.08 -2.37"}, "the highest saddle, in r²SCAN": {"on a hop in which": "an atom of Al moves 2.59 Å", "that atom's nearest atoms' distances, Å": {"Ti": [2.6, 2.7], "Al": [2.61, 2.73, 2.77, 2.96, 3.24], "Bi": [2.95]}, "guest's nearest atoms' distances, Å": {"Al": [2.82, 2.84, 2.9, 2.95, 2.99, 3.05, 3.07, 3.07], "Ti": [2.85, 2.89, 2.93, 2.94]}, "guest's moment, μB": 0.0, "relaxation volume, Å³": 9.3, "atoms around the guest (x y z from it, Å)": "Al 2.06 -1.92 -0.01; Al -2.02 1.99 0.00; Ti 0.08 -1.83 -2.19; Ti -1.85 0.10 2.22; Al 2.04 2.06 0.00; Ti 1.98 0.08 2.15; Ti 0.04 1.99 -2.16; Al -2.70 -1.18 0.00; Al 0.05 -1.88 2.32; Al -1.95 0.07 -2.34; Al 0.06 2.06 2.28; Al 2.03 0.09 -2.30"}, "path": {"about": "Energies here are r²SCAN's with the quicker settings, over form A, which is the lowest with the final ones. These hops can be repeated without end, and each round advances the guest by 1.91 Å along [0 1 0] on average.", "forms": {"A": {"energy, eV": 0.0, "form": "The guest is on a site of Al, 0.14 Å from its centre. Empty site: Al (2.7 Å from the guest)."}, "B": {"energy, eV": 0.18, "form": "The guest is on a site of Al, 0.25 Å from its centre. Empty site: Al (2.5 Å from the guest)."}, "C": {"energy, eV": 0.82, "form": "The guest is on a site of Al, 0.02 Å from its centre. Empty site: Al (3.8 Å from the guest)."}}, "hops": [{"from": "B", "to": "C", "in which": "an atom of Al moves 2.59 Å", "top, eV": 1.16}, {"from": "C", "to": "B", "in which": "an atom of Al moves 2.59 Å", "top, eV": 1.16}, {"from": "B", "to": "B", "in which": "the guest moves 2.21 Å", "top, eV": 0.67}]}, "notes_on_the_results": {"doubts": ["A host atom's hop limits the path, and atoms can take wrong sites well under its top. Cycles with two host atoms on wrong sites weren't tried, so the barrier is an upper bound."]}, "run_times": ["r²SCAN relaxation of the perfect supercell, in our DFT code (108 atoms): 36 s on 16 vCPUs (AMD EPYC).", "r²SCAN single points at the full cutoff, on the fine mesh with a search for lower electronic states, and on the coarse mesh, in our DFT code, 2 runs (107 to 108 atoms): 503 to 811 s each on 16 vCPUs (AMD EPYC).", "single points in PBEsol, RPBE, optB86b-vdW, in our DFT code, 2 runs (107 to 108 atoms): 55 to 72 s each on 8 vCPUs (AMD EPYC).", "relaxations of a reference crystal or molecule in each functional, in our DFT code, 8 runs (1 to 6 atoms): 5 to 50 s each on 8 vCPUs (AMD EPYC, Intel Xeon, Intel Xeon 6975P-C).", "a search for forms and paths with the learned potential PET-MAD-S 1.6, which only proposes structures (107 atoms): 453 s on 8 vCPUs (Intel Xeon).", "a stretch of the search for the lowest path, which is many r²SCAN relaxations and elastic bands, in our DFT code (107 atoms): 99 s on one H100.", "r²SCAN single points at the full cutoff, on the fine mesh with a search for lower electronic states, and on the coarse mesh, in our DFT code, 6 runs (107 to 108 atoms): 26 to 48 s each on one H100.", "single points in PBEsol, RPBE, optB86b-vdW, in our DFT code, 2 runs (107 to 108 atoms): 9 to 22 s each on one H100.", "a search for single sites' forms with the learned potential PET-MAD-S 1.6, which only proposes structures, 2 runs (107 to 108 atoms): 75 to 367 s each on 4 vCPUs (Intel Xeon).", "r²SCAN relaxations of one site, in our DFT code, 2 runs (107 to 108 atoms): 88 to 139 s each on 8 vCPUs (AMD EPYC, AMD EPYC 9755)."]}